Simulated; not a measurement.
{"formula": "CaAg2V4O12", "space_group": "P4/nbm", "property": "Bader charges", "method": {"name": "r²SCAN, with Bader's analysis of the density", "program": "our DFT code", "known_error": "In our tests on over 100 crystals, our DFT code's and VASP's mean charges of an element differed by 0.01 e in the median, and by about 0.3 e at most, in perchlorates, where our DFT code's match a calculation with all the electrons."}, "notes": ["Sites are numbered by element in the order of the structure's list, and are given only where an element's atoms differ by 0.05 e or more.", "A Bader charge is not an oxidation state: in a salt it's usually smaller, and in an alloy it also counts how the atoms share the space.", "Our own script averages the atoms' charges, and gives any maximum of the density on a bond between two like atoms of a non-metal or metalloid to those atoms.", "The remaining notes are on the crystal's structure and ground state.", "r²SCAN puts Cu's and Ag's filled d levels too high, so such a compound's gap is typically 0.8 to 1.5 eV too narrow, and can close."], "values": {"mean_charges_e": {"Ag": 0.82, "Ca": 1.68, "V": 2.26, "O": -1.03}, "charges_of_unlike_sites_e": {"O1": -1.09, "O2": -1.0}, "mean_basin_volumes_Å3": {"Ag": 18.2, "Ca": 11.7, "V": 7.5, "O": 15.3}}, "structure": {"origin_choice": 2, "cell": {"a": 10.337, "c": 4.972}, "sites": [["Ag", "4e", 0, 0, 0], ["Ca", "2a", 0.25, 0.25, 0], ["V", "8l", 0.5267, 0.25, 0.5], ["O", "8m", 0.1299, 0.8701, 0.353], ["O", "16n", 0.0606, 0.1815, 0.2596]], "relaxed_in": "r²SCAN", "starting_structure": "a calculated one from the Materials Project"}, "ground_state": {"method": "r²SCAN", "program": "our DFT code", "energy_above_hull_meV_per_atom": 0, "magnetic_order": "none"}, "run_times": {"this_property": ["Our DFT code, r²SCAN single point with Bader charges (38 atoms, 72 k-points): 14 s on 16 vCPUs (AMD EPYC)."]}}